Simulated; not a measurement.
{"material": "amorphous Tm₀.₆Ga₀.₄O₁.₅ on InGaAs₂", "family": "amorphous insulators on silicon, germanium and other cubic channels", "design": {"channel": "InGaAs2", "host": "Tm", "guest": "Ga", "share": 0.4, "nitrogen": 0}, "what": "one periodic stack of amorphous Tm₀.₆Ga₀.₄O₁.₅ and InGaAs₂(001), with two interfaces", "formula": "Ga48In24Tm36As40O102", "method": "A stack is periodic, with two abrupt interfaces on InGaAs₂(001), and has no native oxide, interlayer, hydrogen or fixed charge. Both of the channel's faces end in Ga and In. The insulator has just enough extra anions to take the electrons of the faces' cut bonds. The channel is an unstrained, ordered cell of eight atoms, and not a random alloy. The insulator was melted and quenched between the faces by the learned potential PET-MAD, with every mass set to 25 u, under restraints that keep the channel whole, its back bonds free of anions, the anions apart and the film unpolarised. Then r²SCAN relaxed it for up to about eight steps at one k-point, with the channel's inner planes held, and lined up the two sides by the potentials at their atoms. The insulator's edges are medians over 6 cells of the glass alone, which PET-MAD quenched and r²SCAN relaxed. They are from PBE0 with 1/ε∞ of exact exchange, in one snapshot of PET-MAD's zero-point and 300 K vibrations. The channel's edges are HSE06's at r²SCAN's lattice, with the valence edge raised as spin–orbit coupling raises r²SCAN's. The code is our DFT code, but for the channel's lattice and spin–orbit shift and the glass's ε∞, which are VASP's.", "check_against_measurements": {"summary": "This method failed its check, against internal photoemission from one group on 12 channels and photoemission from seven groups on silicon. Between channels, a change in the insulator's conduction edge over the channel's valence edge was 0.68 eV off (root mean square), where 0.5 was allowed and predicting no change gives 0.70. A change of insulator was 0.69 eV off for electrons, against 0.64, and 0.87 for holes, against 0.92. Without silica, both were about twice as far off as predicting no change. Against internal photoemission, the conduction edges of insulators other than silica lay 0.5 eV too low on silicon, on average, and 0.5 eV too high on germanium. Barriers for holes were 0.7 eV too high on average, and Al₂O₃'s and HfO₂'s on silicon 0.9 to 2.3 eV too high. Nine of the alloy channels weren't compared, SiGe among them. The channel's gap, which the barrier for electrons subtracts, is unchecked, as are the density, the permittivity and the bonds.", "properties": {}}, "known_limit": "Where our DFT code holds a lanthanide's 4f shell in the core, it uses pslibrary's PAW files with an added f projector. That projector was set by agreement with VASP, so a repeat in VASP isn't wholly independent.", "caveats": ["The potential feels no long-range field, and it sets where the ions near the interface end up, and so the interface's dipole. Melting eight pairs again in r²SCAN moved their mean barriers by up to 0.7 eV, and the standard errors leave that out.", "A stack has a gap if r²SCAN gives it over 0.3 eV at its one k-point. The others are averaged in, and the mean is unsound if they are the majority.", "The learned potential treated Tm as Lu. DFT has Tm with its 4f shell in the core, so the edges leave out any 4f levels.", "By our own rule, a cell is partly crystallised if its cations' strongest Bragg peak is over half a perfect crystal's. Glassy ones have 0.15 to 0.4 of it, and some lie between.", "The hybrid's gaps of these glasses can miss those of real films by about 2 eV either way. Silica's is 9.9 eV against a measured 8.9 (Afanas'ev and Stesmans, 2000)."], "this_stack": {"electron_barrier_ev": 2.384, "hole_barrier_ev": 2.335, "r2scan_gap_at_one_k_point_ev": 1.441}, "mean_of_all_stacks": {"electron_barrier_ev": 2.121, "hole_barrier_ev": 2.596, "percent_with_a_gap": 100.0}, "partly_crystallised": false, "strongest_bragg_peak_of_the_cations": 0.169, "mean_atom_of_the_channel_faces": {"bonds_to_insulator_anions": 2.188, "bonds_to_insulator_cations": 0.25, "bonds_along_the_face": 0.0, "share_with_under_four_bonds": 0.0}, "largest_force_left_ev_angstrom": 0.28, "quench_ps": 13.8, "structure_from_learned_potential": {"lattice_angstrom": [[11.782, 0.0, 0.0], [0.0, 11.782, 0.0], [0.0, 0.0, 33.4]], "sites_fractional": [["Ga", 0.9984, 0.9888, 0.4405], ["In", 0.2826, 0.2796, 0.4395], ["Ga", 0.9981, 0.5243, 0.4362], ["In", 0.2965, 0.7855, 0.438], ["Ga", 0.4958, 0.0085, 0.4392], ["In", 0.7814, 0.291, 0.4409], ["Ga", 0.4874, 0.4878, 0.4418], ["In", 0.7642, 0.785, 0.4501], ["As", 0.1211, 0.384, 0.3989], ["As", 0.3896, 0.1354, 0.3938], ["As", 0.1238, 0.8741, 0.3959], ["As", 0.3912, 0.6256, 0.395], ["As", 0.6162, 0.3745, 0.3972], ["As", 0.8872, 0.1284, 0.4009], ["As", 0.6156, 0.8763, 0.3995], ["As", 0.872, 0.6431, 0.3973], ["Ga", 0.0058, 0.2521, 0.3544], ["In", 0.253, 0.0054, 0.3521], ["Ga", 0.0005, 0.7526, 0.3527], ["In", 0.2524, 0.5033, 0.352], ["Ga", 0.5059, 0.2533, 0.351], ["In", 0.7504, 0.0024, 0.3543], ["Ga", 0.5071, 0.7502, 0.3523], ["In", 0.7495, 0.5041, 0.3532], ["As", 0.1151, 0.125, 0.3086], ["As", 0.385, 0.375, 0.3086], ["As", 0.1151, 0.625, 0.3086], ["As", 0.385, 0.875, 0.3086], ["As", 0.6151, 0.125, 0.3086], ["As", 0.885, 0.375, 0.3086], ["As", 0.6151, 0.625, 0.3086], ["As", 0.885, 0.875, 0.3086], ["Ga", 0.0, 0.0, 0.2645], ["In", 0.25, 0.25, 0.2645], ["Ga", 0.0, 0.5, 0.2645], ["In", 0.25, 0.75, 0.2645], ["Ga", 0.5, 0.0, 0.2645], ["In", 0.75, 0.25, 0.2645], ["Ga", 0.5, 0.5, 0.2645], ["In", 0.75, 0.75, 0.2645], ["As", 0.1151, 0.375, 0.2205], ["As", 0.385, 0.125, 0.2205], ["As", 0.1151, 0.875, 0.2205], ["As", 0.385, 0.625, 0.2205], ["As", 0.6151, 0.375, 0.2205], ["As", 0.885, 0.125, 0.2205], ["As", 0.6151, 0.875, 0.2205], ["As", 0.885, 0.625, 0.2205], ["Ga", 0.0, 0.25, 0.1764], ["In", 0.25, 0.0, 0.1764], ["Ga", 0.0, 0.75, 0.1764], ["In", 0.25, 0.5, 0.1764], ["Ga", 0.5, 0.25, 0.1764], ["In", 0.75, 0.0, 0.1764], ["Ga", 0.5, 0.75, 0.1764], ["In", 0.75, 0.5, 0.1764], ["As", 0.1151, 0.125, 0.1323], ["As", 0.385, 0.375, 0.1323], ["As", 0.1151, 0.625, 0.1323], ["As", 0.385, 0.875, 0.1323], ["As", 0.6151, 0.125, 0.1323], ["As", 0.885, 0.375, 0.1323], ["As", 0.6151, 0.625, 0.1323], ["As", 0.885, 0.875, 0.1323], ["Ga", 0.9984, 0.0018, 0.0905], ["In", 0.2552, 0.2504, 0.0863], ["Ga", 0.0023, 0.4914, 0.0912], ["In", 0.2588, 0.7469, 0.0882], ["Ga", 0.4958, 0.0059, 0.0866], ["In", 0.7472, 0.2544, 0.0869], ["Ga", 0.4962, 0.5041, 0.0876], ["In", 0.7424, 0.7586, 0.0872], ["As", 0.1089, 0.3708, 0.0441], ["As", 0.3983, 0.138, 0.0365], ["As", 0.1296, 0.8911, 0.0507], ["As", 0.3926, 0.6299, 0.0387], ["As", 0.6187, 0.3905, 0.042], ["As", 0.8799, 0.1193, 0.0446], ["As", 0.6087, 0.8886, 0.0407], ["As", 0.8859, 0.6184, 0.0521], ["Ga", 0.007, 0.2237, 0.0012], ["In", 0.2327, 0.029, 0.0012], ["Ga", 0.0048, 0.7577, 0.0192], ["In", 0.215, 0.5326, 0.0066], ["Ga", 0.5406, 0.2578, 0.9926], ["In", 0.7535, 0.0042, 0.9941], ["Ga", 0.5199, 0.7542, 0.9927], ["In", 0.7444, 0.5351, 0.0003], ["O", 0.4209, 0.2583, 0.7632], ["O", 0.9896, 0.046, 0.8568], ["O", 0.503, 0.5476, 0.5558], ["O", 0.3289, 0.2372, 0.6812], ["O", 0.8228, 0.0313, 0.5338], ["O", 0.7474, 0.4534, 0.9432], ["Tm", 0.4612, 0.7713, 0.7909], ["O", 0.1874, 0.0227, 0.56], ["O", 0.374, 0.9215, 0.6237], ["O", 0.5919, 0.5401, 0.4785], ["O", 0.8213, 0.7819, 0.5957], ["Ga", 0.264, 0.2517, 0.7709], ["Ga", 0.4313, 0.6475, 0.6938], ["O", 0.6535, 0.1713, 0.7474], ["O", 0.2943, 0.1952, 0.4957], ["Ga", 0.7834, 0.2914, 0.947], ["Tm", 0.5512, 0.1657, 0.8897], ["Ga", 0.4217, 0.253, 0.6342], ["Tm", 0.2492, 0.9943, 0.7873], ["Ga", 0.3741, 0.3076, 0.5233], ["Tm", 0.0959, 0.3594, 0.5959], ["O", 0.7597, 0.6849, 0.8773], ["Ga", 0.0267, 0.0721, 0.6483], ["Tm", 0.0806, 0.3705, 0.9123], ["O", 0.7504, 0.293, 0.5035], ["Tm", 0.8599, 0.5727, 0.5976], ["O", 0.2034, 0.4731, 0.635], ["Ga", 0.804, 0.3195, 0.8535], ["O", 0.9592, 0.4529, 0.6267], ["Tm", 0.1019, 0.0241, 0.9141], ["Ga", 0.2693, 0.5461, 0.7641], ["O", 0.2365, 0.9505, 0.8609], ["Tm", 0.602, 0.4318, 0.8959], ["O", 0.3746, 0.1325, 0.8975], ["O", 0.8856, 0.8461, 0.9999], ["O", 0.7134, 0.2682, 0.8974], ["O", 0.2727, 0.1644, 0.8168], ["Ga", 0.4423, 0.7893, 0.6079], ["O", 0.0445, 0.7724, 0.8314], ["O", 0.5551, 0.994, 0.9025], ["Tm", 0.7854, 0.6249, 0.815], ["O", 0.5905, 0.0737, 0.4738], ["O", 0.56, 0.1363, 0.8275], ["O", 0.9925, 0.5263, 0.901], ["O", 0.2236, 0.7017, 0.8933], ["O", 0.3771, 0.6865, 0.4838], ["O", 0.5248, 0.2826, 0.5367], ["Tm", 0.5048, 0.1399, 0.7167], ["Tm", 0.6074, 0.4648, 0.6622], ["O", 0.7881, 0.4873, 0.5482], ["O", 0.566, 0.9862, 0.687], ["O", 0.9274, 0.8604, 0.4658], ["O", 0.039, 0.6926, 0.6134], ["Ga", 0.3577, 0.405, 0.9243], ["Tm", 0.3983, 0.684, 0.8983], ["O", 0.0104, 0.7617, 0.5427], ["O", 0.6037, 0.3954, 0.7848], ["O", 0.0428, 0.7549, 0.7136], ["O", 0.3845, 0.1372, 0.6014], ["Tm", 0.7048, 0.7291, 0.6458], ["O", 0.1067, 0.6679, 0.9881], ["O", 0.8543, 0.4937, 0.7746], ["O", 0.4695, 0.7671, 0.7248], ["O", 0.2295, 0.3934, 0.751], ["O", 0.0208, 0.2273, 0.6406], ["O", 0.7928, 0.2282, 0.8112], ["O", 0.9864, 0.9774, 0.604], ["O", 0.7386, 0.9028, 0.9418], ["O", 0.6215, 0.0373, 0.5721], ["Ga", 0.9712, 0.8252, 0.5942], ["O", 0.8669, 0.644, 0.6698], ["Tm", 0.3523, 0.5166, 0.5919], ["Ga", 0.022, 0.1928, 0.8461], ["O", 0.2267, 0.447, 0.9522], ["Tm", 0.5331, 0.0246, 0.6255], ["Ga", 0.5918, 0.8696, 0.721], ["O", 0.2518, 0.9642, 0.9455], ["O", 0.1309, 0.1955, 0.889], ["O", 0.7354, 0.8146, 0.7049], ["O", 0.3896, 0.3933, 0.4716], ["O", 0.5528, 0.1981, 0.6563], ["O", 0.4149, 0.6598, 0.638], ["Tm", 0.7528, 0.3197, 0.7561], ["Tm", 0.0524, 0.6159, 0.673], ["O", 0.9665, 0.0256, 0.6955], ["O", 0.869, 0.7471, 0.7759], ["O", 0.7518, 0.9311, 0.8422], ["O", 0.4034, 0.5831, 0.7892], ["Ga", 0.1527, 0.8197, 0.8657], ["O", 0.2847, 0.8154, 0.7885], ["O", 0.4867, 0.7873, 0.8578], ["O", 0.8575, 0.9996, 0.7699], ["Ga", 0.2776, 0.2165, 0.8682], ["O", 0.4517, 0.7898, 0.9449], ["Tm", 0.3818, 0.952, 0.9034], ["Tm", 0.2417, 0.0232, 0.5], ["Tm", 0.114, 0.754, 0.7727], ["O", 0.1279, 0.5743, 0.7833], ["O", 0.6208, 0.6238, 0.6899], ["O", 0.3697, 0.9375, 0.4622], ["Ga", 0.256, 0.1019, 0.6971], ["O", 0.0005, 0.2536, 0.5517], ["Ga", 0.7919, 0.7723, 0.9641], ["Tm", 0.6258, 0.4341, 0.5292], ["O", 0.6828, 0.1922, 0.9744], ["O", 0.6932, 0.5605, 0.6186], ["O", 0.8794, 0.6543, 0.9485], ["O", 0.264, 0.3668, 0.8823], ["O", 0.5034, 0.3332, 0.8582], ["Ga", 0.8359, 0.5622, 0.9044], ["O", 0.9364, 0.2975, 0.9579], ["O", 0.0589, 0.2549, 0.7982], ["O", 0.7512, 0.4197, 0.6984], ["Tm", 0.5333, 0.6815, 0.5145], ["Tm", 0.295, 0.4229, 0.6867], ["Ga", 0.0886, 0.6336, 0.5633], ["Tm", 0.7215, 0.8961, 0.5564], ["Tm", 0.7768, 0.6109, 0.7245], ["Tm", 0.6557, 0.8543, 0.8851], ["O", 0.1904, 0.8267, 0.4953], ["Ga", 0.0396, 0.7673, 0.4877], ["O", 0.0613, 0.6208, 0.4735], ["O", 0.7592, 0.4717, 0.8603], ["O", 0.436, 0.4079, 0.637], ["O", 0.4871, 0.3156, 0.943], ["O", 0.5782, 0.9125, 0.7741], ["O", 0.4226, 0.7926, 0.5533], ["O", 0.6383, 0.632, 0.7774], ["O", 0.2401, 0.6439, 0.5618], ["Tm", 0.9012, 0.8692, 0.7243], ["Tm", 0.0266, 0.4204, 0.7668], ["O", 0.4559, 0.5253, 0.9134], ["Tm", 0.9221, 0.909, 0.8221], ["O", 0.0278, 0.4963, 0.5549], ["O", 0.0345, 0.4626, 0.7059], ["Tm", 0.6905, 0.0485, 0.7955], ["O", 0.4682, 0.4907, 0.7127], ["O", 0.3528, 0.0317, 0.7322], ["Tm", 0.6524, 0.1461, 0.5234], ["Ga", 0.531, 0.5191, 0.7646], ["O", 0.0777, 0.9476, 0.7756], ["Tm", 0.9223, 0.3513, 0.6762], ["O", 0.9198, 0.2747, 0.7342], ["O", 0.661, 0.6843, 0.9794], ["O", 0.1855, 0.0472, 0.652], ["O", 0.0475, 0.8514, 0.9089], ["Tm", 0.0615, 0.6799, 0.9274], ["Ga", 0.2954, 0.7446, 0.5257], ["Ga", 0.5187, 0.2747, 0.806], ["O", 0.0959, 0.1205, 0.9741], ["O", 0.0691, 0.0488, 0.4851], ["O", 0.9481, 0.3105, 0.872], ["O", 0.9092, 0.4115, 0.4592], ["Ga", 0.2716, 0.0272, 0.6051], ["O", 0.6843, 0.7856, 0.5065], ["O", 0.1707, 0.1547, 0.7395], ["Tm", 0.9928, 0.0777, 0.5448], ["Tm", 0.9922, 0.1181, 0.7525], ["Tm", 0.9108, 0.3859, 0.5215], ["O", 0.5936, 0.836, 0.6114], ["O", 0.2762, 0.6013, 0.7104], ["O", 0.2832, 0.369, 0.5626]]}, "structure_after_r2scan": {"lattice_angstrom": [[11.782, 0.0, 0.0], [0.0, 11.782, 0.0], [0.0, 0.0, 33.4]], "sites_fractional": [["Ga", 0.9919, 0.9802, 0.4407], ["In", 0.2758, 0.272, 0.4402], ["Ga", 0.988, 0.5163, 0.4375], ["In", 0.2911, 0.7762, 0.438], ["Ga", 0.4879, 0.0008, 0.4382], ["In", 0.772, 0.2825, 0.4406], ["Ga", 0.4801, 0.4789, 0.443], ["In", 0.756, 0.7777, 0.4507], ["As", 0.1152, 0.3788, 0.4001], ["As", 0.3853, 0.1326, 0.3935], ["As", 0.1199, 0.8688, 0.3962], ["As", 0.3903, 0.62, 0.3949], ["As", 0.6103, 0.3693, 0.397], ["As", 0.8846, 0.1239, 0.4009], ["As", 0.611, 0.8701, 0.3989], ["As", 0.8677, 0.6394, 0.3973], ["Ga", 0.0028, 0.249, 0.3547], ["In", 0.249, 0.0013, 0.3526], ["Ga", 0.9972, 0.7493, 0.353], ["In", 0.248, 0.4987, 0.353], ["Ga", 0.5022, 0.25, 0.3508], ["In", 0.7475, 0.999, 0.3549], ["Ga", 0.5037, 0.7465, 0.3522], ["In", 0.7455, 0.4999, 0.3539], ["As", 0.1151, 0.125, 0.3086], ["As", 0.385, 0.375, 0.3086], ["As", 0.1151, 0.625, 0.3086], ["As", 0.385, 0.875, 0.3086], ["As", 0.6151, 0.125, 0.3086], ["As", 0.885, 0.375, 0.3086], ["As", 0.6151, 0.625, 0.3086], ["As", 0.885, 0.875, 0.3086], ["Ga", 0.0, 0.0, 0.2645], ["In", 0.25, 0.25, 0.2645], ["Ga", 0.0, 0.5, 0.2645], ["In", 0.25, 0.75, 0.2645], ["Ga", 0.5, 0.0, 0.2645], ["In", 0.75, 0.25, 0.2645], ["Ga", 0.5, 0.5, 0.2645], ["In", 0.75, 0.75, 0.2645], ["As", 0.1151, 0.375, 0.2205], ["As", 0.385, 0.125, 0.2205], ["As", 0.1151, 0.875, 0.2205], ["As", 0.385, 0.625, 0.2205], ["As", 0.6151, 0.375, 0.2205], ["As", 0.885, 0.125, 0.2205], ["As", 0.6151, 0.875, 0.2205], ["As", 0.885, 0.625, 0.2205], ["Ga", 0.0, 0.25, 0.1764], ["In", 0.25, 0.0, 0.1764], ["Ga", 0.0, 0.75, 0.1764], ["In", 0.25, 0.5, 0.1764], ["Ga", 0.5, 0.25, 0.1764], ["In", 0.75, 0.0, 0.1764], ["Ga", 0.5, 0.75, 0.1764], ["In", 0.75, 0.5, 0.1764], ["As", 0.1151, 0.125, 0.1323], ["As", 0.385, 0.375, 0.1323], ["As", 0.1151, 0.625, 0.1323], ["As", 0.385, 0.875, 0.1323], ["As", 0.6151, 0.125, 0.1323], ["As", 0.885, 0.375, 0.1323], ["As", 0.6151, 0.625, 0.1323], ["As", 0.885, 0.875, 0.1323], ["Ga", 0.999, 0.0007, 0.0901], ["In", 0.2549, 0.25, 0.0858], ["Ga", 0.0027, 0.4908, 0.091], ["In", 0.2587, 0.7461, 0.088], ["Ga", 0.4948, 0.0064, 0.0866], ["In", 0.7465, 0.2543, 0.0865], ["Ga", 0.4965, 0.5024, 0.0869], ["In", 0.7421, 0.7579, 0.0875], ["As", 0.104, 0.3656, 0.0439], ["As", 0.3967, 0.1357, 0.0361], ["As", 0.128, 0.888, 0.0501], ["As", 0.3885, 0.6254, 0.0385], ["As", 0.6167, 0.3868, 0.041], ["As", 0.8763, 0.114, 0.0448], ["As", 0.6067, 0.8861, 0.0417], ["As", 0.8836, 0.616, 0.0528], ["Ga", 0.0028, 0.2166, 0.0011], ["In", 0.2324, 0.0245, 0.0001], ["Ga", 0.0025, 0.7538, 0.0191], ["In", 0.2118, 0.5246, 0.0056], ["Ga", 0.5379, 0.2516, 0.9912], ["In", 0.749, 0.9981, 0.9939], ["Ga", 0.5183, 0.7499, 0.9942], ["In", 0.7464, 0.5302, 0.9998], ["O", 0.4074, 0.2443, 0.7597], ["O", 0.9761, 0.0275, 0.8587], ["O", 0.4905, 0.5313, 0.5556], ["O", 0.3117, 0.2127, 0.6791], ["O", 0.8114, 0.0147, 0.5351], ["O", 0.7407, 0.4422, 0.9437], ["Tm", 0.4494, 0.7495, 0.7935], ["O", 0.1736, 0.0055, 0.5605], ["O", 0.3613, 0.9003, 0.6242], ["O", 0.5863, 0.5272, 0.4794], ["O", 0.8087, 0.7581, 0.5986], ["Ga", 0.2522, 0.2313, 0.7691], ["Ga", 0.3858, 0.6379, 0.6938], ["O", 0.6464, 0.1462, 0.7467], ["O", 0.2845, 0.1818, 0.4949], ["Ga", 0.7769, 0.2813, 0.9462], ["Tm", 0.5393, 0.1614, 0.8867], ["Ga", 0.41, 0.2279, 0.6333], ["Tm", 0.2315, 0.9716, 0.7871], ["Ga", 0.3637, 0.2891, 0.5248], ["Tm", 0.0892, 0.3411, 0.5957], ["O", 0.7403, 0.6664, 0.8813], ["Ga", 0.0157, 0.0511, 0.6487], ["Tm", 0.0711, 0.3551, 0.9127], ["O", 0.7381, 0.2775, 0.5022], ["Tm", 0.8477, 0.5503, 0.6027], ["O", 0.1958, 0.4541, 0.6383], ["Ga", 0.7938, 0.3061, 0.8523], ["O", 0.9642, 0.4376, 0.6306], ["Tm", 0.0934, 0.011, 0.9151], ["Ga", 0.2558, 0.5236, 0.7645], ["O", 0.2224, 0.9387, 0.8607], ["Tm", 0.5945, 0.4261, 0.8954], ["O", 0.3644, 0.1224, 0.8953], ["O", 0.8838, 0.8412, 0.9986], ["O", 0.7039, 0.2581, 0.8972], ["O", 0.2623, 0.1462, 0.8152], ["Ga", 0.4322, 0.7702, 0.6081], ["O", 0.0341, 0.7521, 0.835], ["O", 0.5481, 0.9893, 0.8999], ["Tm", 0.7638, 0.6101, 0.8174], ["O", 0.5865, 0.0613, 0.4723], ["O", 0.5462, 0.1366, 0.8242], ["O", 0.9823, 0.511, 0.9021], ["O", 0.2136, 0.6896, 0.8954], ["O", 0.3693, 0.6732, 0.483], ["O", 0.5136, 0.2621, 0.5376], ["Tm", 0.4953, 0.1115, 0.7177], ["Tm", 0.6012, 0.4373, 0.6677], ["O", 0.7715, 0.4551, 0.5546], ["O", 0.5529, 0.958, 0.6872], ["O", 0.9209, 0.8498, 0.4642], ["O", 0.0359, 0.6743, 0.6128], ["Ga", 0.349, 0.3908, 0.9233], ["Tm", 0.387, 0.6739, 0.9026], ["O", 0.9963, 0.749, 0.543], ["O", 0.5901, 0.388, 0.7737], ["O", 0.008, 0.7154, 0.7163], ["O", 0.3713, 0.1144, 0.5996], ["Tm", 0.6957, 0.7047, 0.6528], ["O", 0.1018, 0.6596, 0.9885], ["O", 0.8405, 0.4736, 0.7785], ["O", 0.4701, 0.7341, 0.7239], ["O", 0.2108, 0.3724, 0.7484], ["O", 0.0144, 0.2043, 0.6378], ["O", 0.7835, 0.2119, 0.8105], ["O", 0.9711, 0.9566, 0.6051], ["O", 0.7295, 0.8936, 0.9423], ["O", 0.6065, 0.0132, 0.5713], ["Ga", 0.9584, 0.8031, 0.5965], ["O", 0.8603, 0.6258, 0.6639], ["Tm", 0.3446, 0.4987, 0.5932], ["Ga", 0.0064, 0.1742, 0.8476], ["O", 0.2191, 0.4354, 0.9518], ["Tm", 0.5211, 0.0009, 0.6259], ["Ga", 0.5837, 0.8482, 0.723], ["O", 0.247, 0.9541, 0.945], ["O", 0.1196, 0.1804, 0.8886], ["O", 0.7303, 0.7994, 0.7078], ["O", 0.384, 0.3815, 0.4723], ["O", 0.5357, 0.1678, 0.657], ["O", 0.3929, 0.6442, 0.638], ["Tm", 0.7403, 0.2989, 0.7532], ["Tm", 0.0578, 0.583, 0.6702], ["O", 0.954, 0.0135, 0.6965], ["O", 0.8666, 0.7276, 0.7796], ["O", 0.7368, 0.9073, 0.8425], ["O", 0.3939, 0.567, 0.7819], ["Ga", 0.1437, 0.806, 0.8671], ["O", 0.2667, 0.794, 0.7888], ["O", 0.4639, 0.7838, 0.8607], ["O", 0.8444, 0.9837, 0.7728], ["Ga", 0.2639, 0.2015, 0.8661], ["O", 0.4542, 0.7853, 0.9459], ["Tm", 0.3752, 0.9418, 0.9011], ["Tm", 0.2332, 0.0078, 0.5008], ["Tm", 0.0933, 0.727, 0.7751], ["O", 0.1176, 0.5488, 0.7867], ["O", 0.6566, 0.5679, 0.7108], ["O", 0.3619, 0.9293, 0.4607], ["Ga", 0.2429, 0.078, 0.6973], ["O", 0.9908, 0.2377, 0.5515], ["Ga", 0.7873, 0.7649, 0.9645], ["Tm", 0.6122, 0.4146, 0.5302], ["O", 0.6797, 0.1837, 0.9754], ["O", 0.6742, 0.5426, 0.6254], ["O", 0.87, 0.6413, 0.9502], ["O", 0.2547, 0.3513, 0.8818], ["O", 0.5011, 0.3352, 0.8544], ["Ga", 0.8266, 0.5472, 0.9056], ["O", 0.9304, 0.2865, 0.9575], ["O", 0.048, 0.232, 0.7998], ["O", 0.7398, 0.3429, 0.6884], ["Tm", 0.5241, 0.6677, 0.5153], ["Tm", 0.2965, 0.3967, 0.6873], ["Ga", 0.0744, 0.6172, 0.5613], ["Tm", 0.7136, 0.875, 0.5591], ["Tm", 0.8405, 0.5973, 0.7269], ["Tm", 0.6404, 0.8398, 0.8874], ["O", 0.1828, 0.8126, 0.4956], ["Ga", 0.0304, 0.7585, 0.4886], ["O", 0.0503, 0.6107, 0.4753], ["O", 0.7533, 0.4582, 0.8604], ["O", 0.4295, 0.3817, 0.6361], ["O", 0.482, 0.3032, 0.941], ["O", 0.5587, 0.8986, 0.7744], ["O", 0.4083, 0.7737, 0.5536], ["O", 0.6044, 0.6347, 0.7929], ["O", 0.2271, 0.6168, 0.5593], ["Tm", 0.893, 0.8614, 0.727], ["Tm", 0.0109, 0.3985, 0.7704], ["O", 0.4455, 0.513, 0.9145], ["Tm", 0.9088, 0.8878, 0.8246], ["O", 0.0115, 0.4793, 0.5561], ["O", 0.9805, 0.4679, 0.7115], ["Tm", 0.6755, 0.0328, 0.7972], ["O", 0.4492, 0.4914, 0.7062], ["O", 0.3386, 0.008, 0.7326], ["Tm", 0.6469, 0.1252, 0.5239], ["Ga", 0.5439, 0.5317, 0.7547], ["O", 0.0589, 0.9209, 0.7741], ["Tm", 0.9123, 0.3223, 0.6758], ["O", 0.9178, 0.2611, 0.7356], ["O", 0.6577, 0.6785, 0.9817], ["O", 0.1723, 0.0197, 0.6526], ["O", 0.0384, 0.8389, 0.9106], ["Tm", 0.0514, 0.666, 0.928], ["Ga", 0.2837, 0.7223, 0.5254], ["Ga", 0.5062, 0.2776, 0.8019], ["O", 0.0942, 0.116, 0.974], ["O", 0.0602, 0.0357, 0.4862], ["O", 0.9371, 0.2962, 0.8723], ["O", 0.8975, 0.4039, 0.4595], ["Ga", 0.2589, 0.0055, 0.6056], ["O", 0.6772, 0.7715, 0.507], ["O", 0.1572, 0.1321, 0.7395], ["Tm", 0.9828, 0.0604, 0.5465], ["Tm", 0.9792, 0.103, 0.7554], ["Tm", 0.8974, 0.3687, 0.5225], ["O", 0.5844, 0.8101, 0.6128], ["O", 0.2408, 0.5844, 0.7097], ["O", 0.2714, 0.3508, 0.5636]]}, "definitions": "The barrier for holes is the channel's valence edge less the insulator's, and that for electrons is the insulator's conduction edge less the channel's. By our own rule, the glass's valence edge passes over one filled level for every 20 anions, which in oxides usually puts it 0.2 to 0.7 eV under the highest, and with nitrogen can put it further. Its conduction edge passes over up to as many empty levels that are spread over fewer than ten atoms.", "run_times": ["r²SCAN and HSE06 on the channel's crystal in our DFT code (8 atoms): 279 s on 16 vCPUs (AMD EPYC).", "melt, quench and vibrations of the glass with PET-MAD, 6 runs (105 atoms): 3,991 to 8,669 s each on 4 vCPUs (AMD EPYC).", "r²SCAN relaxation of the glass in our DFT code, 6 runs (105 atoms): 223 to 891 s each on 16 vCPUs (AMD EPYC, Intel Xeon).", "levels of the glass in our DFT code, once with HSE06 and twice with dielectric-dependent PBE0, 6 runs (105 atoms): 265 to 707 s each on 16 vCPUs (AMD EPYC, Intel Xeon).", "melt and quench of the insulator on the channel with PET-MAD, 10 runs (250 atoms): 590 to 1,364 s each on 16 vCPUs (AMD EPYC, Intel Xeon).", "r²SCAN relaxation of the stack in our DFT code, 10 runs (250 atoms): 371 to 1,033 s each on 16 vCPUs (AMD EPYC, Intel Xeon)."]}